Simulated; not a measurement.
{"formula": "IrSbS", "space_group": "Pbca", "property": "point defect", "of": {"defect": "F on S's site"}, "method": {"name": "HSE06 supercell at one k-point, with the atoms held where r²SCAN left them after a search in PBEsol, and corrected for its size", "program": "VASP 6.6.1, with our DFT code for the band gap and the permittivities, our DFT code for the step to the valence-band top, and pydefect 0.10.1 for the correction", "known_error": "Twenty donors' levels were 0.13 eV from measured ones on average, but the eight deeper than 0.1 eV were 0.3 off and the worst 1.2. Any check of this hybrid's levels against measurement, here or in the notes, used r²SCAN's step from the supercell's highest filled level to the valence-band top. None was repeated with the hybrid's own step, which is used here. That step is calculated in our DFT code, and is taken to be the same in VASP."}, "notes": ["Charges from +1 to −1 were calculated, in a supercell of 96 atoms whose images lie 12.3 Å apart. There, at one mean-value k-point, away from Γ, VASP relaxed eleven defect structures with PBEsol, and then, with r²SCAN, the best at each charge that the defect held. A relaxation stops, often at its first step in the second functional, once it is predicted to gain under 4 meV more in the first or 8 meV in the second, and that gain is counted. One that runs out of steps may have up to 50 meV left. The size correction (after Kumagai and Oba) uses a static permittivity of 17.3 to 19.3 by axis.", "Only the nearest neighbours are listed, so longer bonds may be left out.", "The remaining notes are on the crystal's structure and ground state.", "The gap in r²SCAN is typically 20 to 30% too narrow, by our tests."], "caution": "Some of these results are doubtful; see the notes after them.", "values": {"host_band_gap_eV": 2.08, "stable_charges": [1, 0, -1], "further_charges_may_be_stable": true, "transition_levels": [{"charges": "+1/0", "above_valence_band_eV": 1.26, "below_conduction_band_eV": 0.82}, {"charges": "0/-1", "above_valence_band_eV": 1.57, "below_conduction_band_eV": 0.51}]}, "structure": {"cell": {"a": 6.074, "b": 6.159, "c": 12.189}, "sites": [["Ir", "8c", 0.0102, 0.1755, 0.1202], ["Sb", "8c", 0.118, 0.061, 0.3203], ["S", "8c", 0.1226, 0.6905, 0.5675]], "relaxed_in": "r²SCAN", "starting_structure": "a guess, made by putting other elements into another crystal's structure, and relaxing or resizing it with learned potentials"}, "ground_state": {"method": "r²SCAN", "program": "our DFT code", "energy_above_hull_meV_per_atom": 0, "magnetic_order": "none"}, "notes_on_the_results": {"notes": ["VASP then ran HSE06 on three of the defect's structures and on the perfect cell, with the atoms held. Those are the states that were stable in r²SCAN or might become so, and the hybrid hasn't tested any other charge. The valence-band top is the perfect cell's highest level, moved by HSE06's own step from its k-point to the true top, and the gap of 2.1 eV is HSE06's by our DFT code. These values leave out spin–orbit coupling, which hardly changes the ground state's gap. The step from the perfect cell's highest filled level to the valence-band top is 0.06 eV, by two HSE06 runs in our DFT code on r²SCAN's structures: the perfect supercell at its one k-point, and the crystal's own cell on a k-mesh. Having only one k-point shifts that level, usually downwards through the exact exchange, and counting the step from it cancels that error.", "As the Fermi level rises through the gap, the defect's charge goes from +1 to 0, then −1. (+1/0) lies 1.26 eV above the valence-band top and 0.82 eV below the conduction-band bottom. (0/−1) lies 1.57 eV above the valence-band top and 0.51 eV below the conduction-band bottom.", "Counting from the valence-band top, the study from r²SCAN's energies, in the same gap, has (+1/0) at 1.31 eV.", "At a charge of +1, it has 1 Sb at 2.13 Å and 1 Ir at 2.61 Å, where S had 3 Ir at 2.43 to 2.46 Å and 1 Sb at 2.52 Å (of which 2 Ir are now 2.66 Å away), and lies 0.4 Å off the site. At a charge of 0, with one unpaired electron and 49% of the atoms' spin on two Ir, it has 1 Sb at 2.09 Å and 1 Ir at 2.49 Å, where S had 3 Ir at 2.43 to 2.46 Å and 1 Sb at 2.52 Å (of which 2 Ir are now 2.68 to 2.89 Å away), and lies 0.5 Å off the site. At a charge of −1, it has 1 Sb at 2.08 Å and 1 Ir at 2.35 Å, where S had 3 Ir at 2.43 to 2.46 Å and 1 Sb at 2.52 Å (of which 2 Ir are now 2.83 to 2.94 Å away), and lies 0.6 Å off the site.", "This method has missed carriers that trap themselves on low-spin Co in its oxides, so it may miss one on Ir here, and a level near a band edge may in truth be deeper. At a charge of −1 the extra electrons spread widely from each of the search's usual starting structures that settled in PBEsol, whose conduction band lies too low. So four distorted starting structures were relaxed again at a k-point where that band lies 0.15 eV higher. None gave a settled structure with those electrons localised in the gap. A DX centre isn't ruled out.", "Another form of this crystal is 4 meV per atom lower, so this one may be unstable to a distortion that this supercell can't hold."]}, "run_times": {"this_property": ["Our DFT code, r²SCAN single point (24 atoms, 24 k-points): 16 s on 4 vCPUs (AMD EPYC).", "Our DFT code, HSE06 single point with band energies (24 atoms, 75 k-points, bands at 6 k-points): 7.0 min on 32 vCPUs (AMD EPYC).", "Our DFT code, r²SCAN single point with band energies (24 atoms, 75 k-points, bands at 4 k-points): 9 s on 16 vCPUs (AMD EPYC).", "Our DFT code, r²SCAN DFPT Γ-point phonons, permittivity and Born charges with their ground state (24 atoms, 48 k-points, further k-points of its own for the field's response): 2.7 min on 16 vCPUs (AMD EPYC).", "pydefect, finite-size charge corrections, 12 runs: 2 to 3 s each on 4 vCPUs, summing to 25 s.", "Our DFT code, HSE06 single point of the perfect supercell for the step to the valence-band top (96 atoms, 1 k-point): 3.5 min on 16 vCPUs (Intel Xeon).", "Our DFT code, HSE06 single point with band edges for the step to the valence-band top (24 atoms, 32 k-points): 59 s on 16 vCPUs (Intel Xeon).", "Its runs, timed or not, include those on the perfect crystal, and the semilocal search for the defect's structures."]}}